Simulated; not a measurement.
{"property": "binding of a point defect to a dislocation", "host": "SiC", "host_structure": "zinc-blende", "dislocation": "perfect screw dislocation", "burgers_vector": "1/2⟨110⟩, 3.08 Å long", "line": "⟨110⟩", "form": "glide set, reconstructed with a double period, which in r²SCAN lies 0.05 eV/Å above the lowest form found", "defect": "Ta in place of Si", "series": ["Substitutes for Si, and its vacancy, at the perfect screw dislocation (glide set) in 3C-SiC, by defect", "Ta in place of Si at the dislocations of 3C-SiC, by dislocation"], "definition": "The defect's energy in the perfect crystal less that at its best place found at the core, each over the same cell without it, so that a positive value means attraction. The defect is defined by the atoms added and removed, and may take any shape. The main value has the Fermi level at the middle of each method's own gap, and on each side the charge that HSE06 makes stable there, among those found. The cores' own bands keep their filling.", "cell": "A periodic cell of 576 atoms, 12.3 Å long along the line, has two straight dislocations of opposite sign. Each lies 15 Å from the nearest other, and the cell was strained to cancel its mean stress, except along the line. They were begun undissociated, and the cell is too small for widely split partials. One dislocation takes the defect.", "method": "Plane-wave PAW DFT in our DFT code, at 0 K, with no vibrations or spin–orbit coupling. Every run has a cutoff of 330 eV (the middle of its fade, and below the program's default for many elements) and Gaussian smearing of 0.01 eV. r²SCAN relaxed the structures, at its own lattice. The values in HSE06 and a dielectric-dependent r²SCAN hybrid (15.3% exact exchange, which is 1/ε∞ in r²SCAN) are single points on those. Each supercell's energy follows our DFT code's search for lower electronic states, magnetic ones included. The reference is a perfect supercell of 576 atoms with the same length along the line. Forces are under 0.02 eV/Å, at the k-point (¼, ¼, ¼). Charged cells have Kumagai and Oba's correction, with r²SCAN's static permittivity (a mean of 9.8), and the two cells are aligned by the potential at the atoms farthest from the cores. A charge counts only where our own test finds its carriers bound to the defect, and not spread through the cell or along a core. A carrier that only a hybrid's own relaxation would trap is missed.", "search": "At the core the learned potential PET-MAD made 62 relaxations, from unlike sites and from random leaps. At each charge of the main search another learned potential relaxed 41 starts. DFT relaxed 15 structures: the lowest of those and some sites picked for their strain or bonding, and at other charges its own lowest and some with a bond opened. The perfect crystal was searched likewise, with 3 in DFT.", "known_errors": "This kind of calculation missed its small check against measurements. In Si, r²SCAN binds neutral O 44% and neutral B 90% more strongly than measured, and neutral Au 53% more weakly, though measurements average over sites. A weaker check of sites, mostly against images of nitride alloys, passed with 9 of 10: in eight cases in GaN, AlN and diamond (four from one experiment) r²SCAN puts the solute on the observed side of the core, as its size alone would, and in GaN it picks the dislocation that gathers more Al, but not the one that gathers more Mg. Binding energies in other hosts, and the charge levels, are unchecked. In 15 repeats, a cell with 1.8 times the atoms changed r²SCAN's binding by 0.025 eV (3%) on average, and by up to 0.08 eV (20%) for a charged dopant in GaAs. In 5, a longer line changed it by 0.016 eV (1%) on average. In 29 random cases, two searches from different seeds, one twice as wide and neither with exchanges of atoms, gave main values within 0.05 eV in 25. For a vacancy and an interstitial in SiC they differed by 0.6 and 0.7 eV (19 and 66%). In 6 cases the energy at some charge differed by over 0.1 eV, so the other charges and the levels are less sure. On 67 bindings in 14 semiconductors, r²SCAN in VASP differed by 0.024 eV (2%) on average, and at most by 0.18 eV (43%), for Cu in InP. That leaves out five in which VASP ended in another spin state, and those in which it gave no value. In 58 tests of r²SCAN, PBEsol and RPBE on small cells, these settings gave forces within 0.5% of those at 600 eV with the default cores.", "charge": {"at_the_core": 1, "in_the_perfect_crystal": 1}, "binding_energy_eV": {"r²SCAN": 1.22, "HSE06": 1.23, "dielectric-dependent r²SCAN hybrid": 1.24}, "agreement": "All find attraction. They span 0.02 eV, or 2% of their mean size.", "by_charge": {"+1": {"r²SCAN at the core": "4 C at 1.96–2.14 Å, 0.0 μB", "r²SCAN in the perfect crystal": "4 C at 2.02 Å, 0.0 μB", "binding_eV": {"r²SCAN": 1.22, "HSE06": 1.23}}, "0": {"r²SCAN at the core": "4 C at 2.04–2.17 Å, 1.0 μB", "r²SCAN in the perfect crystal": "leaves electrons in a band"}, "−1": {"r²SCAN at the core": "4 C at 1.96–2.15 Å, 0.0 μB, but not stable while the clean core is neutral, so the core itself may hold these carriers", "r²SCAN in the perfect crystal": "leaves electrons in a band"}}, "charge_levels": {"about": "Transitions between the charges that count, in eV above the perfect crystal's valence edge, so with no shallow, hydrogen-like ones. HSE06 has only the charges that r²SCAN makes stable in or near its gap, at the core or in the crystal. The core's are given only within the window in which the clean core stays neutral, as judged by the clean array's bands and by opening a bond to trap two carriers.", "r²SCAN": {"crystal's_gap": 1.72, "in_the_perfect_crystal": "none found", "window": [0.28, 1.72], "at_the_core": {"+1/0": 1.59}, "binding_eV_with_the_Fermi_level_at_the_window's_ends": [1.22, 1.34]}, "HSE06": {"crystal's_gap": 2.23, "in_the_perfect_crystal": "none found", "window": [0.49, 2.23], "at_the_core": {"+1/0": 1.98}, "binding_eV_with_the_Fermi_level_at_the_window's_ends": [1.23, 1.49]}}, "structures_in_r²SCAN": {"about": "Of the main states. Atoms are given in Å from the guest, with z along the line, and at the core y normal to {111}. The crystal's nearest neighbours are 1.89 Å apart. A Löwdin charge depends on its basis, and suits only a comparison of the two places.", "clean_core": {"period_ang": 6.16, "in_6.16_ang_of_line": {"rings_of_3_4_5_or_7_atoms": {"5": 4, "7": 8}, "atoms_without_their_four_usual_neighbours": {"C bonded to 1 C and 3 Si": 2, "Si bonded to 3 C and 1 Si": 2}}, "shortest_and_longest_bonds_ang": {"Si–C": [1.82, 2.04], "C–C": [1.68, 1.68], "Si–Si": [2.52, 2.52]}, "least_and_greatest_bond_angle_deg": [89, 128]}, "at_the_core": {"ang_from_the_core's_middle": 3.1, "clean_site's_Voronoi_volume_percent_over_the_crystal's": 2.7, "clean_site's_neighbours": {"C": 4}, "electron's_potential_energy_at_the_clean_site_over_the_far_atoms'_eV": -0.16, "nearest_atoms": "4 C at 1.96–2.14 Å", "ang_off_its_site": 0.17, "host_atoms_that_moved_over_0.3_bonds": 0, "Lowdin_charge_e": 1.23, "moment_added_to_the_cell_muB": 0.0, "charge_correction_eV": 0.11, "atoms": ["Ta 0.00 0.00 0.00", "C 1.02 -0.62 1.56", "C 0.09 2.02 0.26", "C -1.87 -0.56 0.66", "C 1.16 -0.71 -1.66", "Si -2.67 0.11 -0.93", "Si 1.14 -2.56 0.95", "Si 0.13 0.02 -2.99", "Si -0.84 2.60 -1.26", "C -1.68 -0.46 -2.49", "Si 2.83 0.04 1.43", "Si 1.90 2.58 0.08", "Si -1.83 -2.38 1.13", "C -0.52 -3.22 0.10", "Si 0.05 0.08 3.26", "Si 2.87 0.02 -1.66", "Si -0.85 2.62 1.87"]}, "in_the_perfect_crystal": {"nearest_atoms": "4 C at 2.02 Å", "ang_off_its_site": 0.0, "host_atoms_that_moved_over_0.3_bonds": 0, "Lowdin_charge_e": 1.25, "moment_added_to_the_cell_muB": 0.0, "charge_correction_eV": 0.11, "atoms": ["Ta 0.00 0.00 0.00", "C 0.95 -0.67 -1.64", "C 0.95 -0.67 1.64", "C 0.00 2.02 0.00", "C -1.90 -0.67 0.00", "Si -0.01 0.01 -3.13", "Si -0.01 0.01 3.13", "Si -2.71 0.01 -1.57", "Si -0.91 2.55 -1.57", "Si -2.71 0.01 1.57", "Si -0.91 2.55 1.57", "Si -1.80 -2.56 0.00", "Si 1.82 2.55 0.00", "Si 0.90 -2.57 -1.56", "Si 0.90 -2.57 1.56", "Si 2.72 0.00 1.56", "Si 2.72 0.00 -1.56"]}}, "run_times": ["r²SCAN relaxation of the host alone in the dipole's cell, with a search for lower electronic states, in our DFT code (576 atoms): 334 s on 16 vCPUs (AMD EPYC).", "a search of a defect's sites and shapes, with the learned potential PET-MAD, 2 runs (576 atoms): 248 to 385 s each on 16 vCPUs (AMD EPYC, Intel Xeon).", "r²SCAN relaxation of the defect in the dipole's cell, with a search for lower electronic states, in our DFT code, 15 runs (576 atoms): 28 to 76 s each on one H100.", "relaxations with a learned potential, and not DFT, 6 runs (576 atoms): 5 to 9 s each on one shared H100.", "r²SCAN relaxation of the host after the guest has left, in the dipole's cell, with a search for lower electronic states, in our DFT code (576 atoms): 20 s on one H100.", "HSE06 single point of the defect in the dipole's cell, with a search for lower electronic states, in our DFT code, 2 runs (576 atoms): 52 to 66 s each on one H100.", "HSE06 single point of the host alone in the dipole's cell, with a search for lower electronic states, in our DFT code (576 atoms): 31 s on one H100.", "r²SCAN relaxation of carriers that the clean core traps, in the dipole's cell, with a search for lower electronic states, in our DFT code, 4 runs (576 atoms): 308 to 1,838 s each on 16 vCPUs (AMD EPYC).", "HSE06 single point of carriers that the clean core traps, in the dipole's cell, with a search for lower electronic states, in our DFT code (576 atoms): 28 s on one H200.", "HSE06 single point of carriers that the clean core traps, in the dipole's cell, with a search for lower electronic states, in our DFT code (576 atoms): 31 s on one H100.", "dielectric-dependent r²SCAN hybrid single point of the defect in the dipole's cell, with a search for lower electronic states, in our DFT code (576 atoms): 64 s on one H100.", "dielectric-dependent r²SCAN hybrid single point of the host alone in the dipole's cell, with a search for lower electronic states, in our DFT code (576 atoms): 40 s on one H200.", "r²SCAN relaxation of the host alone in the perfect supercell, with a search for lower electronic states, in our DFT code (576 atoms): 245 s on 16 vCPUs (AMD EPYC).", "r²SCAN relaxation of the defect in the perfect supercell, with a search for lower electronic states, in our DFT code, 3 runs (576 atoms): 22 to 30 s each on one H100.", "HSE06 single point of the defect in the perfect supercell, with a search for lower electronic states, in our DFT code (576 atoms): 34 s on one H100.", "HSE06 single point of the host alone in the perfect supercell, with a search for lower electronic states, in our DFT code (576 atoms): 29 s on one H200.", "dielectric-dependent r²SCAN hybrid single point of the defect in the perfect supercell, with a search for lower electronic states, in our DFT code (576 atoms): 43 s on one H100.", "dielectric-dependent r²SCAN hybrid single point of the host alone in the perfect supercell, with a search for lower electronic states, in our DFT code (576 atoms): 36 s on one H200."]}